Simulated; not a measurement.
{"formula": "Ti8In2Sb", "space_group": "C2/m", "property": "electric field gradients and quadrupole couplings", "method": {"name": "r²SCAN", "program": "dft", "known_error": "In our tests on 74 crystals, none a known magnet or with a U, 83 quadrupole couplings lay typically 10% from the measured ones, but small ones can be far off, and in four salts with nearly degenerate d orbitals Fe's Mössbauer splittings were mostly 1.6 to 3 times too large."}, "notes": ["The gradients are for atoms at rest. Vzz is the tensor's principal value of largest size. A coupling is the size of eQVzz/h, for the isotope's tabulated quadrupole moment Q (Stone, IAEA, INDC(NDS)-0833, 2021). A site's number counts its element's sites in the structure's order.", "Spin–orbit coupling is left out, which can move the gradients at and beside In and Sb. In our tests it moved some heavy elements' by next to nothing, and Bi's in Bi₂Se₃ by over half.", "The gradients are those of the magnetic state, whose order, uneven filling of the orbitals or slight distortion can give a site a gradient or an asymmetry that the structure's symmetry forbids. Where it makes a site's atoms differ, the largest is given. An NQR line leaves out the hyperfine field of that order, which would split it.", "The remaining notes are on the crystal's structure and ground state.", "r²SCAN can give a metal moments that are too large, or that the real one lacks, and can choose the wrong order."], "caution": "Some of these results are doubtful; see the notes after them.", "structure": {"cell": {"a": 15.307, "b": 3.966, "c": 6.928, "beta": 107.07}, "sites": [["Ti", "4i", 0.0815, 0, 0.4428], ["Ti", "4i", 0.183, 0, 0.9293], ["Ti", "4i", 0.3687, 0, 0.8143], ["Ti", "4i", 0.449, 0, 0.2747], ["In", "4i", 0.2755, 0, 0.359], ["Sb", "2a", 0, 0, 0]], "relaxed_in": "r²SCAN", "starting_structure": "a calculated one from the Alexandria database"}, "values": {"sites": {"Ti1": {"Vzz_1e21_V_per_m2": 2.49, "asymmetry": 0.07, "isotope": "49Ti", "quadrupole_coupling_size_MHz": 14.9, "highest_NQR_line_MHz": 3.18}, "Ti2": {"Vzz_1e21_V_per_m2": -1.62, "asymmetry": 0.47, "isotope": "49Ti", "quadrupole_coupling_size_MHz": 9.68, "highest_NQR_line_MHz": 2.03}, "Ti3": {"Vzz_1e21_V_per_m2": -6.57, "asymmetry": 0.18, "isotope": "49Ti", "quadrupole_coupling_size_MHz": 39.2, "highest_NQR_line_MHz": 8.38}, "Ti4": {"Vzz_1e21_V_per_m2": -3.74, "asymmetry": 0.26, "isotope": "49Ti", "quadrupole_coupling_size_MHz": 22.4, "highest_NQR_line_MHz": 4.76}, "In": {"Vzz_1e21_V_per_m2": -8.73, "asymmetry": 0.34, "isotope": "115In", "quadrupole_coupling_size_MHz": 163, "highest_NQR_line_MHz": 26.9}, "Sb": {"Vzz_1e21_V_per_m2": 4.4, "asymmetry": 0.73, "Vzz_axis": "at 89° to its shortest bond (to Ti)", "isotope": "121Sb", "quadrupole_coupling_size_MHz": 57.7, "highest_NQR_line_MHz": 16.0}}}, "ground_state": {"method": "r²SCAN", "program": "dft", "energy_above_hull_meV_per_atom": 33, "magnetic_order": "antiferromagnetic"}, "notes_on_the_results": {"notes": ["By Löwdin's projections, Sb's p orbital along the axis of Vzz holds 1.30 electrons, and the two across it 1.29 each on average. These counts move charge from anions to cations, so they compare only between sites with like neighbours, and to about 0.03 electron. In our tests an imbalance of under 0.2 electron followed the gradient poorly.", "At Ti1, Ti2, Ti3, Ti4 and In, a coarser mesh of k-points may change the gradient by up to a quarter, or by 0.04 × 10²¹ V/m² where it is small."]}, "run_times": {"this_property": ["r²SCAN single point with electric field gradients, 2 runs (22 atoms, spin-polarised): 1.8 min (240 k-points) and 3.0 min (468 k-points) on 16 vCPUs (AMD EPYC).", "r²SCAN single point (22 atoms, 320 k-points, spin-polarised): 3.5 min on 16 vCPUs (AMD EPYC).", "Together these used 2.2 vCPU-hours."]}}